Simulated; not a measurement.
{"formula": "Zn2Sn2As3N", "space_group": "C2", "property": "point defect", "of": {"defect": "O on N's site"}, "method": {"name": "HSE06 supercell at one k-point, with the atoms held where r²SCAN left them after a search in PBEsol, and corrected for its size", "program": "VASP 6.6.1, with our DFT code for the band gap and the permittivities, and pydefect 0.10.1 for the correction", "known_error": "Twenty donors' levels were 0.13 eV from measured ones on average, but the eight deeper than 0.1 eV were 0.3 off and the worst 1.2; those tests had no host whose gap r²SCAN closes."}, "notes": ["Charges from +1 to −1 were calculated, in a supercell of 48 atoms whose images lie 10.5 Å apart. There, at one mean-value k-point, away from Γ, VASP relaxed eleven defect structures with PBEsol, and then, with r²SCAN, the best at each charge that the defect held. A relaxation stops, often at its first step in the second functional, once it is predicted to gain under 4 meV more in the first or 8 meV in the second, and that gain is counted. One that runs out of steps may have up to 50 meV left. The size correction (after Kumagai and Oba) uses a static permittivity of 16 to 21 by axis, from our DFT code's perturbation theory with r²SCAN. That functional gives this crystal next to no gap, so the permittivity is a rough one, from a coarse k-mesh that avoids the points of high symmetry.", "A shallow level's depth isn't the hybrid's own, since the model takes its mass and permittivity from the study in r²SCAN.", "The values leave out spin–orbit coupling."], "caution": "Some of these results are doubtful; see the notes after them.", "structure": {"cell": {"a": 12.356, "b": 5.621, "c": 5.576, "beta": 116.45}, "sites": [["Zn", "4c", 0.1066, 0, 0.8103], ["Sn", "4c", 0.1169, 0.4271, 0.3949], ["As", "2a", 0, 0.7284, 0], ["As", "4c", 0.2488, 0.7098, 0.7829], ["N", "2b", 0, 0.2142, 0.5]], "relaxed_in": "r²SCAN", "starting_structure": "a calculated one from the Open Quantum Materials Database"}, "values": {"host_band_gap_eV": 0.28, "stable_charges": [1, 0], "transition_levels": [{"charges": "+1/0", "above_valence_band_eV": 0.28, "below_conduction_band_eV": 0.0, "kind": "shallow donor"}]}, "ground_state": {"method": "r²SCAN", "program": "our DFT code", "energy_above_hull_meV_per_atom": 92, "magnetic_order": "none"}, "notes_on_the_results": {"notes": ["VASP then ran HSE06 on two of the defect's structures and on the perfect cell, with the atoms held. Those are the states that were stable in r²SCAN or might become so, and the hybrid hasn't tested any other charge. The valence-band top is the perfect cell's highest level, moved by r²SCAN's step from its k-point to the true top, and the gap of 0.3 eV is HSE06's by our DFT code.", "As the Fermi level rises through the gap, the defect's charge goes from +1 to 0. (+1/0) is shallow: no deeper state of its electron was found, and a hydrogen-like model with a calculated band mass of 0.072 free-electron masses binds it by under 0.01 eV. No negative state was found to be stable in the gap.", "Counting from the valence-band top, the study from r²SCAN's energies, in the same gap, has (+1/0) shallow, under 0.01 eV from the conduction-band bottom by a hydrogen-like model.", "At a charge of +1, it has 2 Zn at 2.12 Å and 2 Sn at 2.23 Å, where N had 2 Zn at 2.04 Å and 2 Sn at 2.15 Å.", "With so narrow a gap in r²SCAN the bands are far from parabolic, so the band mass is rough, and so is a shallow level's depth. Only the nearest neighbours are listed, so longer bonds may be left out.", "In r²SCAN the crystal's bands meet or nearly do, so its step to the valence-band top is rough.", "The remaining notes are on the crystal's structure and ground state.", "The ground state's bands, in r²SCAN, touch or overlap only slightly, and that functional can close a real gap."]}, "run_times": {"this_property": ["Our DFT code, r²SCAN single point (8 atoms, 48 k-points): 9 s on 4 vCPUs (Intel Xeon Platinum 8488C).", "Our DFT code, HSE06 single point with band energies, 3 runs (8 atoms, 5×5×5 k-mesh): from 2.7 min (bands at 2 k-points) to 3.3 min (bands at 5 k-points) on 16 vCPUs (AMD EPYC), summing to 9.0 min.", "Our DFT code, r²SCAN single point with band energies (8 atoms, 135 k-points, bands at 4 k-points): 19 s on 4 vCPUs (Intel Xeon Platinum 8488C).", "Our DFT code, r²SCAN DFPT permittivity and Born charges with their ground state (8 atoms, 48 k-points): 7.2 min on 4 vCPUs (AMD EPYC).", "Our DFT code, r²SCAN DFPT Γ-point phonons with their ground state (8 atoms, 48 k-points): 38 min on 4 vCPUs (Intel Xeon 6975P-C).", "pydefect, finite-size charge corrections, 11 runs: 2 to 3 s each on 4 vCPUs, summing to 25 s.", "Its runs, timed or not, include those on the perfect crystal, and the semilocal search for the defect's structures."]}}